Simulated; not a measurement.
{"formula": "Ta2MnCo3", "space_group": "R-3m", "property": "relaxed structure and formation energy", "method": {"name": "r²SCAN", "program": "dft", "known_error": "On magnetic metals in our tests, it missed measured formation enthalpies by 0.08 eV per atom and volumes by 2% on average. Its competing phases and elements may have used any of our builds. Put on one zero, their energies agreed within 0.13 meV per atom in nine of ten, but about one magnetic run in fifty ended in another state."}, "notes": ["A learned potential took the relaxation's first steps, and DFT finished it. No distortion of lower symmetry was looked for, except any that an order of spins or orbitals brings, so the crystal may be unstable against one.", "The values with spin–orbit coupling rest on a further run, with no atom moved and the spins started along c. All the others leave it out.", "The hull is built from a list of measured and predicted phases of these elements, in the same method. Most of those were relaxed by a learned potential and then loosely by DFT, which in a few left the potential's cell as it was.", "In our tests the cohesive energies of 22 transition metals missed by 0.4 eV per atom on average, and a compound carries its elements' errors in proportion.", "The states at the Fermi level are averaged over about 0.1 eV.", "The formation energy is relative to bcc Ta, antiferromagnetic δ-Mn (lower in r²SCAN than its usual form) and ferromagnetic fcc Co (lower in r²SCAN than its usual form).", "Our list of phases has no other structure of this formula, so none was compared.", "r²SCAN puts the magnetic metals Cr, Fe and Co too low in energy beside many of their compounds, so one that has been made can seem unstable, most of all where that element is among its competing phases. In our tests, the formation energies of CoSb, Co₂P, Zr₂Co, HfCo₂, FeGe, FeSi and Cr₃Si lay about 0.1 to 0.2 eV per atom above measured ones, but those of Pt's alloys with Cr or Fe (CrPt₃, FePt, FePt₃ and Fe₃Pt) lay about as far below.", "r²SCAN can give a metal moments that are too large, or that the real one lacks, and can choose the wrong order."], "caution": "Some of these results are doubtful; see the notes after them.", "structure": {"cell": {"a": 4.813, "c": 11.537}, "sites": [["Ta", "6c", 0, 0, 0.3714], ["Mn", "3a", 0, 0, 0], ["Co", "9d", 0.5, 0, 0.5]], "relaxed_in": "r²SCAN", "before_relaxation": {"source": "a calculated one from the Alexandria database", "space_group": "R-3m", "cell": {"a": 4.817, "c": 11.576}, "sites": [["Ta", "6c", 0, 0, 0.3736], ["Mn", "3a", 0, 0, 0], ["Co", "9d", 0.5, 0, 0.5]]}}, "values": {"formation_energy_eV_per_atom": -0.124, "energy_above_hull_meV_per_atom": 135, "cohesive_energy_eV_per_atom": 5.68, "band_gap_eV": 0.0, "states_at_fermi_level_per_eV_per_atom": 1.07, "unenhanced_sommerfeld_coefficient_mJ_per_K2_per_mol_of_atoms": 2.52, "density_g_per_cm3": 12.78, "volume_Å3_per_atom": 12.86, "magnetic_order": "ferromagnetic", "kind_of_order_is_decided_in_this_method": false, "net_moment_μB_per_formula_unit": 3.72, "formation_energy_with_spin_orbit_eV_per_atom": -0.129, "band_gap_with_spin_orbit_eV": 0.0, "states_at_fermi_level_with_spin_orbit_per_eV_per_atom": 1.09, "dimensions_of_bonding": 3, "is_polar": false, "nearest_neighbours_Å": {"Mn–Co": 2.37, "Ta–Co": 2.74}, "neighbours": {"Ta": "9 Co (3 at 2.74 and 6 at 2.83 Å), 3 Mn at 2.81 Å and 4 Ta (3 at 2.91 and 1 at 2.97 Å)", "Mn": "6 Co at 2.37 Å and 6 Ta at 2.81 Å [icosahedron]", "Co": "2 Mn at 2.37 Å, 4 Co at 2.41 Å and 6 Ta (2 at 2.74 and 4 at 2.83 Å) [icosahedron]"}, "lowest_mixture_of_other_formulas": [{"formula": "TaMnCo2", "space_group": "Fm-3m", "share_of_atoms": 0.667, "formation_energy_eV_per_atom": -0.286, "structure_is_from": "our own calculations"}, {"formula": "TaCo", "space_group": "Pm-3m", "share_of_atoms": 0.333, "formation_energy_eV_per_atom": -0.207, "structure_is_from": "the Materials Project"}], "energy_above_that_mixture_meV_per_atom": 135}, "notes_on_the_results": {"notes": ["Another state ties with parallel spins, which are shown by convention.", "The relaxed crystal is itself among the listed phases, one from Alexandria.", "The magnetic order is undecided, since the lowest states are too close to rank with confidence."]}, "run_times": {"relaxation_and_ground_state": ["The learned potential PET-OMat, first guess at the structure, which DFT may not use (6 atoms): 8 s on 4 vCPUs (AMD EPYC).", "r²SCAN single point, 2 runs (6 atoms, spin-polarised): 31 s (676 k-points, light settings) and 54 s (5×5×5 k-mesh) on 4 vCPUs (AMD EPYC).", "r²SCAN relaxation, 5 runs (spin-polarised): from 13 s (6 atoms, 8×8×8 k-mesh, 7 steps) to 42 s (12 atoms, 256 k-points, 9 steps) on 16 vCPUs (AMD EPYC), summing to 2.3 min.", "r²SCAN single point, 12 runs: from 9 s (6 atoms, 676 k-points, light settings) to 54 s (6 atoms, 11×11×11 k-mesh, spin-polarised) on 4 vCPUs (AMD EPYC), summing to 4.7 min.", "r²SCAN single point, 10 runs (spin-polarised): from 12 s (6 atoms, 676 k-points, light settings) to 38 s (12 atoms, 700 k-points) on 16 vCPUs (AMD EPYC), summing to 3.7 min.", "r²SCAN single point with band energies (6 atoms, 1,400 k-points, bands at 288 k-points, spin-polarised): 16 s on 16 vCPUs (AMD EPYC).", "r²SCAN single point with density of states (6 atoms, 6×6×6 k-mesh, 12×12×12 k-mesh for the density of states, spin-polarised): 18 s on 4 vCPUs (AMD EPYC).", "r²SCAN+SOC single point with density of states (6 atoms, 6×6×6 k-mesh, 12×12×12 k-mesh for the density of states): 18 s on 16 vCPUs (AMD EPYC).", "Together these used 2.2 vCPU-hours."]}}